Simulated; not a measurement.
{"formula": "Ca2Mg3Ag", "space_group": "P6_3/mmc", "property": "Bader charges", "method": {"name": "r²SCAN, with Bader's analysis of the density", "program": "our DFT code", "known_error": "In our tests on over 100 crystals, our DFT code's and VASP's mean charges of an element differed by 0.01 e in the median, and by about 0.3 e at most, in perchlorates, where our DFT code's match a calculation with all the electrons."}, "notes": ["A Bader charge is not an oxidation state: in a salt it's usually smaller, and in an alloy it also counts how the atoms share the space.", "Our own script averages the atoms' charges, and gives any maximum of the density on a bond between two like atoms of a non-metal or metalloid to those atoms.", "Electrons between the atoms, as in an electride, count as an atom's unless the density has a maximum there."], "values": {"mean_charges_e": {"Ca": 1.26, "Mg": 0.16, "Ag": -2.99}, "mean_basin_volumes_Å3": {"Ca": 17.5, "Mg": 23.0, "Ag": 52.0}}, "structure": {"cell": {"a": 6.083, "c": 9.724}, "sites": [["Ca", "4f", "1/3", "2/3", 0.0588], ["Mg", "6h", 0.836, 0.672, 0.25], ["Ag", "2a", 0, 0, 0]], "relaxed_in": "r²SCAN", "starting_structure": "a calculated one from the Alexandria database"}, "ground_state": {"method": "r²SCAN", "program": "our DFT code", "energy_above_hull_meV_per_atom": 20, "magnetic_order": "none"}, "run_times": {"this_property": ["Our DFT code, r²SCAN single point with Bader charges (12 atoms, 320 k-points): 28 s on 4 vCPUs (AMD EPYC)."]}}